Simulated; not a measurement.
{"conductor": "NiAl (CsCl type)", "boundary": "Σ7 (321)[-111] symmetric tilt boundary", "disorientation_deg": 38.2, "guest": "Cl in place of Al", "series": ["The resistance that guests add to the Σ7 (321)[-111] symmetric tilt boundary of NiAl (CsCl type)", "The resistance that Cl adds to conductors' grain boundaries"], "method": "Landauer transmission at zero bias between two semi-infinite perfect crystals, from plane-wave PAW DFT in our DFT code, in r²SCAN, PBEsol and LAK (the meta-GGA of Lebeda, Aschebrock and Kümmel), all on one structure. The junction's potential comes from a slab of 132 atoms, with about 15 Å or more of each crystal, k-points that span 38 Å or more, a Gaussian smearing of 0.1 eV and no search for lower electronic states. Each crystal's potential comes from a bulk run of its own. The plane waves fade out smoothly around 480 eV in r²SCAN, 390 eV in PBEsol and 570 eV in LAK. The conductance per area, G, is averaged over the electrons' energies at 300 K, with the atoms at rest, and is summed over 459 inequivalent k-points in r²SCAN, which the program refined. With G₁ and G₂ the perfect crystals' ballistic conductances, the specific resistance is 1/G − (1/G₁ + 1/G₂)/2, a formula that takes the arriving electrons' directions to be randomised. 1 fΩ m² is 10⁻¹⁵ Ω m². Those sizes and methods are of the cell with 3.26 guests per nm². The clean boundary has the same cutoffs, in its own repeat.", "structure_found_by": "The clean boundary is flat, ordered and at 0 K. 787 trials on interatomic potentials, ranked by the learned potential PET-MAD, proposed its forms, at the crystal's own composition. r²SCAN relaxed the best in a periodic bicrystal, whose boundaries are about 13 Å apart, and this is the lowest that ended soundly, or the simplest that ties with it. It was then set between two perfect crystals at r²SCAN's lattice, which were held at the offset of that bicrystal's grains, and r²SCAN relaxed the 20 Å between them again, in a slab with about 7 Å or more of each. At 1.09 guests per nm², a learned potential proposed the guest's sites, r²SCAN relaxed 7 of them, and the lowest sound one was taken. Each denser cell starts from that site in a smaller repeat, with no new search, so it needn't be the lowest form at its coverage, and whether it would form wasn't calculated. Every cell was relaxed as a bicrystal with guests at one of its two boundaries, whose grains could part and slide, and then between perfect crystals as the clean one was. The guests are an ordered array, and not a random one. The dilute guest had no moment over 0.1 μB, so no cell has spin.", "tests": "On 15 ordered grain boundaries in 11 conductors, 25 Å of each crystal in the slab changed the resistance by at most 0.5%. Relaxing a region about 10 Å thicker around each of those boundaries changed its resistance by at most 2%. As a second code, SIESTA with TBtrans repeated 200 of our smaller ordered boundaries in PBEsol, on the same structures and by the same formula. Of those, 95 had a guest, and 183 were drawn at random. It gave no result on 2 more. Our DFT code's whole resistance differed from SIESTA's by a median 1.3%, and by at most 20%. In seven null tests, in which the guest was the host's own atom in a shaken supercell, the resistance came within 1.5% of the clean boundary's, and our margin for a real change is twice that. Without the refined run, what the guests add in the main method moved by a median 0.2% of the clean boundary's resistance, and by at most 3%, in 51 cells of 19 cases. A null test at copper's coherent twin was then 3.6% off, so without that run the margin is 7% at a boundary that reflects under a tenth.", "lab_check": "We found no usable measurement of what a known amount of an impurity adds to a boundary's resistance. On elemental metals' clean boundaries this method missed its lab check, as in earlier studies, since real polycrystals resisted up to several times as much.", "the_dilute_site": {"about": "In r²SCAN, PBEsol and RPBE, on r²SCAN's structures, scaled to each method's lattice, at a fixed length and at 0 K. A negative energy favours the boundary over the guest's lowest such site in the bulk. In 20 tests, twice the area moved such an energy by about 0.04 eV on average (3 to 6% of the mean size), and by 0.2 eV at most. The lab check above isn't of these energies.", "sort": "in place of Al", "distance_from_the_boundary's_plane_A": 0.52, "segregation_energy_eV": {"r²SCAN": -1.68, "PBEsol": -1.36, "RPBE": -1.42}}, "by_coverage": [{"guests_per_nm2": 1.09, "guests'_spacing_along_their_rows_and_between_those_A": [9.1, 10.1], "doubts": ["Some of these results are doubtful; see the notes after them."], "results": {"r²SCAN": {"specific_resistance_fOhm_m2": 0.875, "conductance_per_fOhm_m2": 0.5455, "perfect_crystal's_ballistic_conductance_per_fOhm_m2": 1.04, "percent_of_channels_reflected": 47.7, "program's_estimate_of_the_k_sum's_error_in_the_conductance_percent": 0.7}, "PBEsol": {"specific_resistance_fOhm_m2": 0.845, "conductance_per_fOhm_m2": 0.556, "perfect_crystal's_ballistic_conductance_per_fOhm_m2": 1.05, "percent_of_channels_reflected": 47.0, "program's_estimate_of_the_k_sum's_error_in_the_conductance_percent": 0.7}, "LAK": {"specific_resistance_fOhm_m2": 0.924, "conductance_per_fOhm_m2": 0.5312, "perfect_crystal's_ballistic_conductance_per_fOhm_m2": 1.04, "percent_of_channels_reflected": 49.1, "program's_estimate_of_the_k_sum's_error_in_the_conductance_percent": 0.7}}, "clean_boundary's_specific_resistance_fOhm_m2": {"r²SCAN": 0.739, "PBEsol": 0.709, "LAK": 0.79}, "added_resistance_fOhm_m2": {"r²SCAN": 0.136, "PBEsol": 0.135, "LAK": 0.133}, "added_as_percent_of_the_clean": {"r²SCAN": 18, "PBEsol": 19, "LAK": 17}, "agreement": "All 3 methods with a value have it raise the resistance, by 17% to 19%.", "in_r²SCAN": {"guest's_neighbours_within_1.25_times_its_shortest_bonds_A": {"Ni": [2.22, 2.31, 2.42], "Al": [2.4]}, "widening_over_the_clean_boundary_A": 0.11, "grains'_slide_from_the_start_A": 0.06, "largest_change_in_a_distance_under_3.5_A_from_the_start_A": 0.4, "guest's_Bader_charge_e": -0.78}, "notes_on_the_results": {"doubts": ["In r²SCAN and PBEsol and LAK this cell or the clean one lacks the second, refined self-consistent run, so their difference is less sure."]}}, {"guests_per_nm2": 3.26, "guests'_spacing_along_their_rows_and_between_those_A": [5.0, 6.2], "doubts": ["Some of these results are doubtful; see the notes after them."], "results": {"r²SCAN": {"specific_resistance_fOhm_m2": 0.967, "conductance_per_fOhm_m2": 0.5201, "perfect_crystal's_ballistic_conductance_per_fOhm_m2": 1.05, "percent_of_channels_reflected": 50.3, "program's_estimate_of_the_k_sum's_error_in_the_conductance_percent": 0.7}, "PBEsol": {"specific_resistance_fOhm_m2": 0.941, "conductance_per_fOhm_m2": 0.5279, "perfect_crystal's_ballistic_conductance_per_fOhm_m2": 1.05, "percent_of_channels_reflected": 49.7, "program's_estimate_of_the_k_sum's_error_in_the_conductance_percent": 0.6}, "LAK": {"specific_resistance_fOhm_m2": 0.99, "conductance_per_fOhm_m2": 0.5133, "perfect_crystal's_ballistic_conductance_per_fOhm_m2": 1.04, "percent_of_channels_reflected": 50.8, "program's_estimate_of_the_k_sum's_error_in_the_conductance_percent": 0.7}}, "clean_boundary's_specific_resistance_fOhm_m2": {"r²SCAN": 0.739, "PBEsol": 0.709, "LAK": 0.79}, "added_resistance_fOhm_m2": {"r²SCAN": 0.227, "PBEsol": 0.232, "LAK": 0.199}, "added_as_percent_of_the_clean": {"r²SCAN": 31, "PBEsol": 33, "LAK": 25}, "agreement": "All 3 methods with a value have it raise the resistance, by 25% to 33%.", "in_r²SCAN": {"guest's_neighbours_within_1.25_times_its_shortest_bonds_A": {"Ni": [2.27, 2.27, 2.33], "Al": [2.42]}, "widening_over_the_clean_boundary_A": 0.36, "grains'_slide_from_the_start_A": 0.62, "largest_change_in_a_distance_under_3.5_A_from_the_start_A": 0.54, "guest's_Bader_charge_e": -0.75}, "notes_on_the_results": {"doubts": ["From its start at the searched site the grains slid by 0.6 Å, and neighbours' distances changed by up to 0.5 Å. So the boundary has changed its form, and the added resistance includes that.", "In r²SCAN and PBEsol and LAK this cell or the clean one lacks the second, refined self-consistent run, so their difference is less sure."]}}], "the_boundary": {"about": "In r²SCAN, for the clean boundary in the periodic bicrystal. A bond joins unlike atoms within 3.1 Å. An atom is disturbed if its neighbours lie, as a root mean square, over a tenth of the shortest bond from their places in either grain.", "lattice_constants_A": [2.864, 2.864, 2.864], "energy_J_m2": 1.101, "excess_volume_A3_per_A2": 0.23, "repeat's_area_A2": 30.7, "the_boundary's_plane_is": "no mirror or glide plane", "disturbed_atoms_per_nm2": 52.1, "net_bonds_missing_per_nm2": 16.3, "shortest_distances_A": {"bicrystal": {"Al–Al": 2.64, "Al–Ni": 2.34, "Ni–Ni": 2.56}, "bulk": {"Al–Al": 2.86, "Al–Ni": 2.48, "Ni–Ni": 2.86}}}, "structure_at_3.26_guests_per_nm2": {"guest's_place_among_the_atoms_between_counted_from_0": 25, "repeat_in_the_plane_A": [[4.9602, 0.0, 0.0], [1.6534, 6.1864, 0.0]], "lower_crystal": {"fills_the_heights_below_A": 3.169, "vectors_A": [[-4.9602, 0.0, 0.0], [-1.6534, -6.1864, 0.0], [1.6534, 2.2094, 0.7654]], "atoms_A": [["Ni", 4.885, 4.325, 6.614], ["Al", 5.712, 4.766, 8.91]]}, "atoms_between_A": [["Al", 2.404, 1.675, 3.551], ["Ni", 4.885, 1.672, 3.557], ["Al", 4.058, 3.884, 4.316], ["Ni", 1.578, 3.883, 4.317], ["Al", 5.712, 6.095, 5.085], ["Ni", 3.232, 6.096, 5.079], ["Al", 0.749, 2.117, 5.854], ["Ni", 3.228, 2.12, 5.841], ["Ni", 4.875, 4.332, 6.607], ["Al", 2.397, 4.328, 6.609], ["Al", 2.401, 0.351, 7.381], ["Ni", 4.879, 0.351, 7.388], ["Al", 4.054, 2.557, 8.14], ["Ni", 1.59, 2.561, 8.152], ["Al", 5.7, 4.775, 8.904], ["Ni", 3.215, 4.749, 8.903], ["Al", 0.736, 0.813, 9.66], ["Ni", 3.21, 0.792, 9.704], ["Ni", 4.867, 3.024, 10.385], ["Al", 2.398, 3.012, 10.505], ["Ni", 1.591, 5.239, 11.135], ["Al", 3.981, 5.265, 11.174], ["Ni", 1.562, 1.259, 11.929], ["Al", 4.105, 1.256, 11.934], ["Ni", 3.434, 3.366, 12.773], ["Cl", 5.372, 4.517, 13.013], ["Al", 2.52, 1.586, 14.127], ["Ni", 5.023, 1.526, 14.17], ["Al", 2.601, 5.556, 14.804], ["Ni", 5.073, 5.572, 14.997], ["Ni", 3.425, 3.391, 15.577], ["Al", 0.932, 3.321, 15.644], ["Ni", 1.745, 1.122, 16.381], ["Al", 4.221, 1.154, 16.409], ["Ni", 1.749, 5.103, 17.124], ["Al", 4.223, 5.109, 17.181], ["Al", 2.577, 2.908, 17.906], ["Ni", 5.046, 2.903, 17.937], ["Ni", 3.387, 0.706, 18.697], ["Al", 0.911, 0.694, 18.684], ["Ni", 3.386, 4.676, 19.451], ["Al", 5.877, 4.68, 19.446], ["Ni", 1.742, 2.472, 20.214], ["Al", 4.222, 2.466, 20.223], ["Al", 2.573, 0.256, 20.984], ["Ni", 0.096, 0.254, 20.988], ["Al", 2.578, 4.23, 21.75], ["Ni", 5.062, 4.228, 21.75], ["Al", 0.928, 2.022, 22.514], ["Ni", 3.411, 2.021, 22.519], ["Al", 5.886, 5.999, 23.281], ["Ni", 3.406, 5.998, 23.276]], "upper_crystal": {"fills_the_heights_above_A": 23.664, "vectors_A": [[4.9602, 0.0, 0.0], [1.6534, 6.1864, 0.0], [-1.6534, -2.2094, 0.7654]], "atoms_A": [["Ni", 1.753, 2.465, 20.219], ["Al", 0.927, 2.023, 22.516]]}}, "run_times": ["r²SCAN relaxation between two leads, in our DFT code (88 atoms): 15 s on one H200.", "r²SCAN relaxation of a bicrystal and its third vector, in our DFT code, 2 runs (204 atoms): 167 to 642 s each on 32 vCPUs (AMD EPYC 9755, Intel Xeon).", "r²SCAN relaxation between two leads, in our DFT code, 2 runs (88 to 252 atoms): 156 to 528 s each on 32 vCPUs (AMD EPYC, AMD EPYC 9755).", "r²SCAN transmission in our DFT code (384 atoms): 278 s on one H100.", "PBEsol transmission in our DFT code (384 atoms): 229 s on one H100.", "LAK transmission in our DFT code (384 atoms): 593 s on one H100.", "r²SCAN transmission in our DFT code, 2 runs (132 atoms): 991 to 1,611 s each on 32 vCPUs (AMD EPYC 9755, Intel Xeon).", "PBEsol transmission in our DFT code, 2 runs (132 atoms): 504 to 1,237 s each on 32 vCPUs (AMD EPYC, AMD EPYC 9755).", "LAK transmission in our DFT code, 2 runs (132 atoms): 2,549 to 3,815 s each on 32 vCPUs (AMD EPYC 9755, Intel Xeon).", "r²SCAN relaxation of a bicrystal and its third vector, in our DFT code, 2 runs (68 atoms): 206 to 216 s each on 16 vCPUs (AMD EPYC 9755, Intel Xeon)."]}